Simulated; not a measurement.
{"formula": "Hf6ZrTi2", "space_group": "P6/mmm", "property": "Bader charges", "method": {"name": "r²SCAN, with Bader's analysis of the density", "program": "our DFT code", "known_error": "In our tests on over 100 crystals, our DFT code's and VASP's mean charges of an element differed by 0.01 e in the median, and by about 0.3 e at most, in perchlorates, where our DFT code's match a calculation with all the electrons."}, "notes": ["Sites are numbered by element in the order of the structure's list, and are given only where an element's atoms differ by 0.05 e or more.", "A Bader charge is not an oxidation state: in a salt it's usually smaller, and in an alloy it also counts how the atoms share the space.", "Our own script averages the atoms' charges, and gives any maximum of the density on a bond between two like atoms of a non-metal or metalloid to those atoms.", "Electrons between the atoms, as in an electride, count as an atom's unless the density has a maximum there.", "The values leave out spin–orbit coupling.", "The remaining notes are on the crystal's structure and ground state.", "r²SCAN can give a metal moments that are too large, or that the real one lacks, and can choose the wrong order."], "structure": {"cell": {"a": 4.927, "c": 9.147}, "sites": [["Hf", "2e", 0, 0, 0.3372], ["Hf", "4h", "1/3", "2/3", 0.1731], ["Zr", "1a", 0, 0, 0], ["Ti", "2d", "1/3", "2/3", 0.5]], "relaxed_in": "r²SCAN", "starting_structure": "a calculated one from the Alexandria database"}, "values": {"mean_charges_e": {"Hf": -0.27, "Zr": 0.99, "Ti": 0.3}, "charges_of_unlike_sites_e": {"Hf1": 0.34, "Hf2": -0.57}, "mean_basin_volumes_Å3": {"Hf": 23.5, "Zr": 17.2, "Ti": 17.0}}, "ground_state": {"method": "r²SCAN", "program": "our DFT code", "energy_above_hull_meV_per_atom": 60, "magnetic_order": "antiferromagnetic"}, "run_times": {"this_property": ["Our DFT code, r²SCAN single point with Bader charges (9 atoms, 600 k-points, spin-polarised): 4.9 min on 4 vCPUs (Intel Xeon)."]}}